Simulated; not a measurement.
{"formula": "Ca3ScNi8", "space_group": "R3m", "property": "orbital make-up of the electronic states", "method": {"name": "r²SCAN, with Löwdin's projections of the states", "program": "our DFT code", "known_error": "In our tests on 61 crystals, our DFT code and VASP agreed within 0.05 eV on a centre and 1 point on a share nine times in ten, but another choice of orbitals often changes a share by 10 to 60% of itself, and typically moves a centre by 0.1 eV, or by 0.3 for an early metal's d and 0.7 for a metal's p."}, "notes": ["Our DFT code projects the states on free atoms' orbitals, made orthogonal by Löwdin's method, and our own script averages over energy, so counts and shares are approximate.", "A shell's centre is the mean energy of the middle 80% of its filled states, over all its element's atoms, and its marks are the means around their 10% and 90% points. Its count includes its share of the bonds, so a formally empty shell has one too.", "Energies are from the Fermi level, and states are counted down to −12 eV, or −17 for Sc 3d. A shell may have gaps between its marks, so its centre is a mean and needn't be a level. Weight in a distant band can pull a mark far out, and the centre too.", "Densities of states are of both spins, and are converged to about 5%, except beside narrow peaks and in dips. Those at the Fermi level are averaged over about 0.1 eV, so beside a steep edge they take in its tail.", "The rest of the states lies in shells that aren't named, such as most elements' outer s, or in no orbital, as between the atoms. Most metals' empty p shells aren't projected on, so their neighbours' counts and shares take in part of that weight.", "The empty d shell of Ca is projected on for the shares, and not for the counts.", "The d shells of Ca and Sc are wide enough to take in part of the neighbours' states, so their weight in the filled states and at the Fermi level can be too high."], "caution": "The crystal's structure or ground state is in some doubt; see the notes after the results.", "structure": {"cell": {"a": 4.985, "c": 24.406}, "sites": [["Ca", "3a", 0, 0, 0], ["Ca", "3a", 0, 0, 0.1249], ["Ca", "3a", 0, 0, 0.4989], ["Sc", "3a", 0, 0, 0.6241], ["Ni", "3a", 0, 0, 0.3114], ["Ni", "3a", 0, 0, 0.8119], ["Ni", "9b", 0.1649, 0.8351, 0.8979], ["Ni", "9b", 0.1693, 0.8307, 0.3924]], "relaxed_in": "r²SCAN", "starting_structure": "a calculated one from the Alexandria database"}, "values": {"filled_shells": {"Sc 3d": {"electrons_per_atom": 1.9, "centre_eV": -2.22, "lower_mark_eV": -4.0, "upper_mark_eV": -0.5}, "Ni 3d": {"electrons_per_atom": 9.0, "centre_eV": -1.79, "lower_mark_eV": -3.1, "upper_mark_eV": -0.7}}, "states_at_the_fermi_level_per_eV_per_atom": 0.94, "mean_states_per_eV_per_atom_in_ranges_from_the_fermi_level": {"−1.5 to 0 eV": 1.74, "−0.3 to 0 eV": 0.89, "0 to 0.3 eV": 0.71, "0 to 1.5 eV": 0.6}, "shares_at_the_fermi_level_percent": {"Ni 3d": 65, "Ca 3d": 9, "Sc 3d": 7, "the rest": 19}, "states_at_the_fermi_level_per_eV_per_atom_of_its_element": {"Ca 3d": 0.33, "Sc 3d": 0.8, "Ni 3d": 0.93}}, "ground_state": {"method": "r²SCAN", "program": "our DFT code", "energy_above_hull_meV_per_atom": 25, "magnetic_order": "ferromagnetic", "kind_of_order_is_decided_in_this_method": false}, "notes_on_the_results": {"notes": ["Within 1.5 eV of the Fermi level the density of states, per eV and atom and averaged over about 0.1 eV, is highest (2.77) at −0.90 eV. Within 1.5 eV of the Fermi level it is lowest (0.34) at +0.40 eV.", "The remaining notes are on the crystal's structure and ground state.", "The magnetic order is undecided, since the lowest states are too close to rank with confidence. DFT often gives a metal weak moments that the real one lacks, so this one's may not be real."]}, "run_times": {"this_property": ["Our DFT code, r²SCAN single point with density of states, 2 runs (12 atoms, 8×8×8 k-mesh, 16×16×16 k-mesh for the density of states, spin-polarised): 2.3 to 3.2 min each on 16 vCPUs (AMD EPYC).", "Of these, the runs added for the analysis of the shells (methods run: r²SCAN) used 51 vCPU-minutes.", "Of these, the runs added for the analysis of the Fermi level (methods run: r²SCAN) used 37 vCPU-minutes.", "A calculation may also rest on runs that weren't added for it."]}}